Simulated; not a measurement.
{"formula": "Ca3AgAl3Sn2", "space_group": "P-62m", "property": "plasma frequency and Fermi velocity", "method": {"name": "r²SCAN", "program": "The DFT code and BoltzTraP2 26.3.1", "known_error": "In our tests on 28 metals, its plasma frequencies missed the measured ones by 13% in the median and were mostly too high, most of all in the magnets Fe and FeSn, at 1.7 and 2.6 times the measured."}, "notes": ["BoltzTraP2 interpolated the bands from 231 irreducible k-points. The sums over the Fermi surface are at 300 K, without spin–orbit coupling. The plasma frequency is Drude's, unscreened. All electrons are taken to have one mean free path λ, which isn't calculated. Correlations that make electrons heavier are left out."], "structure": {"cell": {"a": 7.287, "c": 4.575}, "sites": [["Ca", "3f", 0.4179, 0, 0], ["Ag", "1a", 0, 0, 0], ["Al", "3g", 0.7736, 0, 0.5], ["Sn", "2d", "1/3", "2/3", 0.5]], "relaxed_in": "r²SCAN", "starting_structure": "a calculated one from the Alexandria database"}, "values": {"plasma_frequency_eV": 2.92, "rms_fermi_velocity_1e5_m_per_s": 5.86, "resistivity_times_mean_free_path_1e-16_ohm_m2": 35.9, "lowest_plasma_frequency_eV": 2.87, "highest_plasma_frequency_eV": 2.95, "resistivity_times_mean_free_path_along_best_axis_1e-16_ohm_m2": 33.6, "resistivity_times_mean_free_path_along_worst_axis_1e-16_ohm_m2": 37.2}, "ground_state": {"method": "r²SCAN", "program": "dft", "energy_above_hull_meV_per_atom": 12, "magnetic_order": "none"}, "notes_on_the_results": {"notes": ["The plasma frequency is 2.95 eV in the ab plane and 2.87 along c, with a root mean square of 2.92. On their own k-mesh, these sums have 0.22 states per eV and atom at the Fermi level.", "The resistivity times λ is 37.2 × 10⁻¹⁶ Ω m² in the ab plane and 33.6 along c, with a harmonic mean of 35.9."]}, "run_times": {"this_property": ["r²SCAN single point with band energies (9 atoms, 324 k-points, bands at 48 k-points): 20 s on 4 vCPUs (AMD EPYC).", "r²SCAN single point with band energies, 4 runs (9 atoms, 324 k-points): from 10 s (bands at 231 k-points) to 18 s (bands at 320 k-points) on 16 vCPUs (AMD EPYC), summing to 58 s.", "BoltzTraP2, band interpolation and Boltzmann transport, 3 runs (9 atoms, 5 bands): from 7 s (48 irreducible k-points) to 7 s (231 irreducible k-points) on 4 vCPUs (AMD EPYC), summing to 21 s.", "Together these used 18 vCPU-minutes."]}}